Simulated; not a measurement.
{"material": "amorphous SiO₂/largely crystalline HfO₂ with an oxide layer of 50% Li and 50% U", "family": "dipole layers between amorphous silica and largely crystalline hafnia", "design": {"dopant": "Li", "codopant": "U", "share": 50}, "added_cations_1e14_per_cm2": {"Li": 3.63, "U": 3.63}, "method": "Learned potentials made this structure. NEP89 quenched the two films, and PET-MAD relaxed them, and then, with every mass set to 25 u, melted the middle of the stack at 5000 K, held it at 3200 K for 4.5 ps, cooled it to 1400 K in 9 ps and then to 100 K, and relaxed it. r²SCAN at 500 eV (PAW, Γ point, dipole correction) then relaxed it for up to 12 steps, towards 0.12 eV/Å. Atoms tagged 0 stayed where the potentials put them, and those tagged 2 moved as one body. The undoped stacks' and crystalline oxides' values were calculated beforehand in the DFT code, with the same PAW files. A threshold shift is the vacuum step of a blank, which is the same stack with a layer of HfO₂, less this stack's.", "check_against_measurements": "This method missed its check: for six elements, differences between mean shifts were 0.32 V off, where 0.25 was allowed and predicting no change gives 0.44. That supports a large change's direction, and not its size. The other quantities are unchecked. No measured shift was compared for Li. No measured shift was compared for U.", "limits": "There is no silicon channel, gate metal or fixed charge, and the layer was put at the interface by hand. The potentials have no explicit long-range electrostatics. PET-MAD's energies favour large dipoles more than r²SCAN's do, so it probably exaggerates differences between layers. The slab's free faces can set its gap. The melt's height is fixed by an assumed volume for each oxide, which the added thickness mostly repeats.", "note": "This is one small glass. Its step scatters from glass to glass by 0.6 to 1.2 V, depending on the layer, so only the mean of many is a prediction. A state's shares are as the DFT code divides it among the atoms, and another division would give other shares.", "zero_of_the_shifts": "The blank only adds HfO₂ to HfO₂, which should shift nothing, yet its vacuum step lies 0.26 ± 0.05 V from that of the stack with no layer, for an unknown cause. So the zero of these shifts is unsure by about that much, and those from the blank were mostly more negative than the measured ones.", "threshold_shift_of_all_cells_V": {"mean": -0.603, "standard_error": 0.077, "cells": 122, "mean_from_the_stack_with_no_layer": -0.338}, "r2SCAN": {"vacuum_step_hafnia_less_silica_eV": -0.397, "slab_gap_eV": 1.101, "highest_filled_state_shares": {"O": 0.95, "Si": 0.0, "Hf": 0.05, "U": 0.0, "Li": 0.0}, "lowest_empty_state_shares": {"O": 0.09, "Si": 0.0, "Hf": 0.0, "U": 0.91, "Li": 0.0}, "threshold_shift_V": -0.554, "largest_force_left_eV_per_angstrom": 0.085, "dopants": {"Li": {"effective_coordination_number": 2.76, "oxygen_bond_angstrom": 1.924, "share_of_its_oxygens_on_Si": 0.42, "share_of_its_oxygens_on_Hf": 0.42}, "U": {"effective_coordination_number": 3.73, "oxygen_bond_angstrom": 1.953, "share_of_its_oxygens_on_Si": 0.35, "share_of_its_oxygens_on_Hf": 0.35}}, "Si_O_Si_bridges": 41, "oxygens_on_one_Si": 14, "O_O_bonds": 0}, "structure_from_the_learned_potentials": {"cell_angstrom": [10.5, 10.5, 29.0], "elements": "O O O O Si O O Si O O O Si O O Si O O Si O O O O O O O O O O Si O Si O Si O O Si O Si O O O O Si O Si O O Si O O Si Si Si O O Si O O O O O Si Si O Si Si O Si Si Si O O O O O O O O O O Hf Hf Hf Hf Hf O Hf O O Hf Hf O O O O O O O O Hf O O O Hf Hf O Hf O O Hf Hf O Hf O O Hf O O O O O O Hf O O Hf Hf Hf O O Hf Hf Hf O Hf O O O O O O O O O U O O Li Li O O Li O U O O O Li O O O U O U O O", "tags": "0100001010110000100011001011011001110111011010101010100011111110001101102121212122212111221212222211221212211112222121111221121121112222111112211111111111111111111111", "positions_angstrom": [[1.927, 1.31, 7.615], [6.856, 9.529, 14.106], [3.949, 4.829, 5.844], [0.362, 1.265, 5.494], [1.901, 1.433, 5.982], [4.692, 8.739, 5.36], [9.85, 2.706, 19.689], [2.369, 4.428, 5.974], [1.202, 1.498, 11.96], [0.579, 6.617, 7.417], [2.602, 9.545, 11.813], [1.719, 8.041, 16.849], [9.398, 4.539, 7.195], [5.057, 4.369, 8.044], [8.849, 8.543, 6.039], [2.846, 0.21, 5.467], [8.299, 7.156, 13.095], [0.757, 1.27, 8.731], [10.086, 7.746, 5.318], [2.122, 8.178, 5.838], [9.688, 2.623, 16.051], [10.454, 6.157, 12.222], [7.41, 8.107, 5.406], [7.438, 3.297, 8.42], [5.52, 2.807, 10.076], [5.612, 6.641, 6.653], [4.968, 7.871, 9.447], [2.641, 6.596, 13.026], [5.364, 5.053, 6.613], [9.113, 1.267, 11.187], [3.162, 5.352, 12.14], [6.166, 9.104, 7.478], [8.04, 3.655, 6.943], [1.942, 4.714, 11.254], [0.047, 5.212, 9.552], [9.055, 8.671, 9.144], [9.86, 1.13, 7.927], [0.085, 1.267, 16.187], [3.741, 1.355, 11.203], [0.439, 2.514, 9.689], [2.357, 2.89, 5.42], [8.025, 9.986, 9.44], [7.932, 7.837, 11.678], [6.804, 4.389, 6.132], [10.395, 2.219, 11.181], [1.598, 4.3, 7.429], [6.32, 7.475, 11.625], [5.981, 8.136, 6.17], [6.517, 0.799, 11.353], [1.528, 5.65, 5.219], [5.2, 1.28, 10.481], [9.491, 1.085, 6.339], [6.146, 3.984, 9.171], [8.904, 10.156, 5.888], [3.611, 9.394, 7.666], [0.962, 7.053, 5.9], [3.438, 0.937, 13.885], [0.034, 9.035, 9.429], [8.489, 7.502, 10.195], [1.686, 0.327, 9.746], [2.494, 9.333, 16.086], [7.983, 0.142, 10.912], [5.488, 6.683, 10.468], [8.875, 8.168, 7.613], [4.966, 9.235, 8.556], [0.256, 5.11, 7.933], [6.407, 5.426, 9.906], [0.348, 5.037, 11.166], [3.306, 9.262, 6.066], [2.344, 0.487, 11.213], [5.068, 0.132, 9.353], [8.444, 2.309, 6.119], [2.511, 6.585, 23.719], [8.028, 2.916, 17.926], [2.506, 1.336, 23.722], [2.752, 7.39, 17.916], [6.008, 9.025, 23.778], [9.502, 0.21, 20.087], [4.256, 1.375, 21.768], [6.739, 8.664, 16.658], [9.509, 5.214, 22.248], [4.259, 2.628, 23.352], [0.76, 7.877, 23.349], [7.739, 6.502, 19.662], [7.757, 7.878, 23.349], [1.341, 7.153, 15.489], [8.952, 8.998, 17.082], [8.138, 8.297, 18.865], [7.758, 1.378, 21.767], [0.759, 2.627, 23.35], [0.815, 1.185, 19.615], [2.509, 9.026, 23.781], [8.228, 9.422, 11.928], [0.76, 4.099, 21.961], [0.755, 1.376, 21.766], [2.509, 3.777, 23.779], [9.507, 6.582, 23.72], [7.756, 6.627, 21.765], [5.473, 0.775, 15.905], [7.319, 1.771, 16.155], [6.007, 6.584, 23.719], [9.509, 3.773, 23.773], [3.409, 2.809, 15.636], [2.511, 10.464, 22.253], [9.218, 4.419, 16.91], [6.008, 1.335, 23.722], [6.008, 5.214, 22.248], [0.321, 8.499, 17.527], [9.432, 5.44, 20.131], [10.085, 6.732, 14.168], [4.33, 1.186, 19.678], [7.758, 9.351, 21.962], [6.009, 10.464, 22.252], [9.509, 9.022, 23.773], [6.009, 3.776, 23.776], [8.054, 1.601, 19.576], [4.256, 6.625, 21.762], [0.645, 8.612, 13.517], [7.649, 0.32, 17.958], [1.958, 2.797, 19.677], [6.071, 6.183, 15.11], [4.258, 4.098, 21.962], [4.258, 7.876, 23.35], [1.217, 1.244, 15.035], [9.357, 5.114, 15.042], [7.759, 2.628, 23.35], [6.211, 9.289, 18.515], [6.186, 4.052, 18.278], [4.259, 9.349, 21.963], [2.452, 5.396, 20.107], [0.729, 4.347, 19.625], [3.945, 6.393, 19.171], [9.51, 10.464, 22.25], [0.762, 9.35, 21.963], [2.509, 5.213, 22.249], [7.758, 4.1, 21.96], [6.024, 0.035, 20.146], [8.879, 7.783, 15.498], [6.138, 5.244, 20.07], [5.601, 7.605, 19.308], [6.177, 3.399, 16.356], [9.509, 1.332, 23.722], [0.758, 6.625, 21.765], [9.431, 0.14, 16.038], [3.58, 0.885, 16.483], [1.218, 3.896, 13.984], [4.185, 5.984, 11.052], [6.7, 0.826, 13.408], [4.646, 4.393, 15.878], [3.798, 4.134, 12.987], [3.865, 2.145, 17.974], [9.118, 3.301, 14.109], [4.528, 5.104, 17.835], [2.479, 8.544, 13.837], [7.712, 5.489, 17.881], [2.553, 0.193, 20.126], [0.963, 1.072, 17.553], [1.743, 8.865, 9.468], [4.404, 10.204, 18.131], [0.385, 4.808, 17.746], [10.049, 3.673, 11.753], [6.62, 7.844, 14.693], [7.715, 2.011, 14.315], [2.447, 2.578, 13.794], [6.039, 2.477, 19.536], [4.311, 8.431, 14.172]]}, "structure_after_r2SCAN": {"cell_angstrom": [10.5, 10.5, 29.0], "elements": "O O O O Si O O Si O O O Si O O Si O O Si O O O O O O O O O O Si O Si O Si O O Si O Si O O O O Si O Si O O Si O O Si Si Si O O Si O O O O O Si Si O Si Si O Si Si Si O O O O O O O O O O Hf Hf Hf Hf Hf O Hf O O Hf Hf O O O O O O O O Hf O O O Hf Hf O Hf O O Hf Hf O Hf O O Hf O O O O O O Hf O O Hf Hf Hf O O Hf Hf Hf O Hf O O O O O O O O O U O O Li Li O O Li O U O O O Li O O O U O U O O", "tags": "0100001010110000100011001011011001110111011010101010100011111110001101102121212122212111221212222211221212211112222121111221121121112222111112211111111111111111111111", "positions_angstrom": [[1.927, 1.31, 7.615], [6.788, 9.827, 14.125], [3.949, 4.829, 5.844], [0.362, 1.265, 5.494], [1.901, 1.433, 5.982], [4.692, 8.739, 5.36], [9.69, 3.08, 19.651], [2.369, 4.428, 5.974], [1.186, 1.648, 11.96], [0.579, 6.617, 7.417], [2.446, 9.665, 11.911], [1.67, 8.184, 16.965], [9.398, 4.539, 7.195], [5.057, 4.369, 8.044], [8.849, 8.543, 6.039], [2.846, 0.21, 5.467], [8.211, 7.249, 13.153], [0.757, 1.27, 8.731], [10.086, 7.746, 5.318], [2.122, 8.178, 5.838], [9.964, 2.958, 16.3], [10.347, 6.243, 12.237], [7.41, 8.107, 5.406], [7.438, 3.297, 8.42], [5.509, 2.804, 10.062], [5.612, 6.641, 6.653], [4.962, 7.863, 9.442], [2.53, 6.788, 13.028], [5.364, 5.053, 6.613], [9.125, 1.284, 11.197], [3.063, 5.492, 12.204], [6.166, 9.104, 7.478], [8.04, 3.655, 6.943], [1.862, 4.833, 11.315], [0.025, 5.264, 9.548], [9.02, 8.67, 9.152], [9.86, 1.13, 7.927], [0.094, 1.486, 16.354], [3.761, 1.369, 11.222], [0.42, 2.554, 9.646], [2.357, 2.89, 5.42], [8.003, 10.003, 9.436], [7.875, 7.865, 11.69], [6.804, 4.389, 6.132], [10.364, 2.301, 11.138], [1.598, 4.3, 7.429], [6.269, 7.51, 11.641], [5.981, 8.136, 6.17], [6.546, 0.858, 11.368], [1.528, 5.65, 5.219], [5.213, 1.282, 10.489], [9.491, 1.085, 6.339], [6.141, 3.987, 9.173], [8.904, 10.156, 5.888], [3.611, 9.394, 7.666], [0.962, 7.053, 5.9], [3.361, 1.184, 13.925], [-0.018, 9.034, 9.507], [8.416, 7.514, 10.202], [1.644, 0.367, 9.807], [2.405, 9.487, 16.165], [7.987, 0.163, 10.904], [5.445, 6.696, 10.491], [8.875, 8.168, 7.613], [4.966, 9.235, 8.556], [0.256, 5.11, 7.933], [6.351, 5.418, 9.951], [0.264, 5.126, 11.174], [3.306, 9.262, 6.066], [2.32, 0.608, 11.249], [5.089, 0.112, 9.389], [8.444, 2.309, 6.119], [2.376, 6.936, 23.857], [7.841, 3.199, 17.903], [2.372, 1.687, 23.86], [2.714, 7.658, 18.074], [5.874, 9.376, 23.915], [9.374, 0.585, 20.194], [4.121, 1.726, 21.905], [6.696, 8.999, 16.713], [9.375, 5.565, 22.385], [4.125, 2.979, 23.49], [0.626, 8.228, 23.487], [7.607, 6.848, 19.798], [7.623, 8.229, 23.487], [1.369, 7.28, 15.583], [8.897, 9.179, 17.156], [8.045, 8.622, 18.947], [7.624, 1.729, 21.905], [0.625, 2.978, 23.488], [0.703, 1.572, 19.777], [2.375, 9.377, 23.919], [8.2, 9.447, 11.933], [0.626, 4.45, 22.099], [0.62, 1.728, 21.903], [2.375, 4.128, 23.917], [9.373, 6.933, 23.857], [7.622, 6.978, 21.902], [5.151, 0.976, 16.025], [6.898, 2.044, 16.377], [5.873, 6.935, 23.857], [9.375, 4.124, 23.91], [3.036, 2.981, 15.828], [2.377, 10.815, 22.39], [9.182, 4.65, 17.086], [5.874, 1.686, 23.86], [5.874, 5.565, 22.386], [0.241, 8.616, 17.584], [9.29, 5.784, 20.281], [9.957, 6.864, 14.207], [4.241, 1.49, 19.843], [7.624, 9.702, 22.099], [5.874, 10.815, 22.39], [9.375, 9.373, 23.911], [5.875, 4.127, 23.914], [7.931, 1.94, 19.682], [4.122, 6.976, 21.9], [0.551, 8.719, 13.627], [7.404, 0.697, 18.084], [1.782, 3.193, 19.801], [6.131, 6.522, 15.297], [4.124, 4.45, 22.1], [4.124, 8.227, 23.487], [1.115, 1.271, 15.107], [9.269, 5.325, 15.207], [7.625, 2.979, 23.488], [6.106, 9.614, 18.596], [6.071, 4.413, 18.408], [4.124, 9.7, 22.101], [2.326, 5.765, 20.261], [0.602, 4.782, 19.77], [3.884, 6.709, 19.413], [9.376, 10.815, 22.388], [0.628, 9.701, 22.101], [2.375, 5.564, 22.387], [7.624, 4.451, 22.098], [5.897, 0.329, 20.265], [8.829, 8.051, 15.5], [5.976, 5.6, 20.202], [5.55, 7.937, 19.429], [5.744, 3.629, 16.566], [9.375, 1.683, 23.86], [0.624, 6.976, 21.903], [9.402, 0.41, 16.364], [3.293, 1.11, 16.708], [0.964, 3.948, 13.992], [4.133, 6.046, 11.124], [6.892, 1.144, 13.46], [4.096, 4.52, 16.361], [3.625, 4.314, 13.149], [3.659, 2.404, 18.152], [9.197, 3.451, 14.444], [4.357, 5.395, 18.063], [2.383, 8.67, 13.966], [7.635, 5.768, 18.042], [2.43, 0.573, 20.266], [1.093, 1.266, 17.668], [1.481, 8.834, 10.331], [4.236, 10.479, 18.277], [0.28, 5.292, 17.908], [9.963, 3.748, 11.678], [6.561, 8.154, 14.754], [7.661, 2.296, 14.662], [2.292, 2.718, 13.864], [5.928, 2.818, 19.658], [4.22, 8.564, 14.242]]}, "run_times": ["melt and quench of 2 cells with the learned potential PET-MAD, 64 runs (166 atoms): 2,204 to 5,526 s each on 4 vCPUs (AMD EPYC, Intel Xeon).", "r²SCAN relaxation, 127 runs (166 atoms): 460 to 5,782 s each on 16 vCPUs (AMD EPYC, Intel Xeon).", "HSE06 single point, 4 runs (166 atoms): 668 to 1,312 s each on 16 vCPUs (AMD EPYC, Intel Xeon)."]}